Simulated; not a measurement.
{"formula": "P4S3", "space_group": "Pnma", "property": "relaxed structure and ground state", "method": {"name": "BLYP", "program": "dft", "in_general": "The crystal is relaxed with density functional theory in a plane-wave PAW code, using BLYP, a GGA functional, with spin. DFT starts from a learned potential's guess (PET-MAD or PET-OMat) where that lies near the starting structure, and from the starting structure too where the guess goes far. A few collinear magnetic orders are tried wherever a moment survives, and the relaxation keeps the starting symmetry unless such an order lowers it. All this is at 0 K, for perfectly ordered crystals, without zero-point energy, spin–orbit coupling, a Hubbard U or long-range dispersion forces."}, "caution": "Some of these results are doubtful; see the notes after them.", "values": {"volume_Å3_per_atom": 117.28, "density_g_per_cm3": 0.45, "formation_energy_eV_per_atom": -0.204, "band_gap_eV": 3.09, "least_direct_gap_eV": 3.09, "magnetic_order": "none"}, "structure": {"cell": {"a": 17.532, "b": 16.125, "c": 23.232}, "sites": [["P", "4c", 0.0458, 0.25, 0.0505], ["P", "4c", 0.0784, 0.25, 0.1927], ["P", "4c", 0.1417, 0.25, 0.6597], ["P", "4c", 0.4898, 0.25, 0.9281], ["P", "8d", 0.0428, 0.1789, 0.7015], ["P", "8d", 0.1734, 0.1789, 0.1461], ["S", "4c", 0.1128, 0.25, 0.5706], ["S", "4c", 0.4872, 0.25, 0.3679], ["S", "8d", 0.0287, 0.6482, 0.3696], ["S", "8d", 0.1231, 0.1482, 0.0653]], "relaxed_in": "BLYP", "starting_structure": "a calculated one from the Materials Project", "before_relaxation": {"space_group": "Pnma", "cell": {"a": 10.702, "b": 9.864, "c": 14.258}, "sites": [["P", "4c", 0.0228, 0.25, 0.0097], ["P", "4c", 0.0797, 0.25, 0.2358], ["P", "4c", 0.208, 0.25, 0.6789], ["P", "4c", 0.4683, 0.25, 0.965], ["P", "8d", 0.048, 0.137, 0.7428], ["P", "8d", 0.2301, 0.1366, 0.16], ["S", "4c", 0.1651, 0.25, 0.5357], ["S", "4c", 0.4315, 0.25, 0.3595], ["S", "8d", 0.0634, 0.5868, 0.3724], ["S", "8d", 0.1475, 0.0875, 0.0318]]}}, "notes_on_the_results": {"notes": ["Relaxed P₄S₃: space group Pnma, 56 atoms in the primitive cell, 117.28 Å³ per atom, 0.45 g/cm³", "Neighbours: P1 and P4 have 3 S at 2.16 Å. P2, P3, P5 and P6 have 1 S at 2.13 Å and 2 P at 2.29 Å. S1, S2, S3 and S4 have 2 P at 2.13 to 2.16 Å (103° apart).", "The strongest bonds, judged by their lengths, form separate P₄S₃ groups, and the shortest contact between those is S–S at 7.12 Å.", "DFT ends in this structure from the starting structure. From a learned potential's guess it ends with 52 of the 56 atoms over 0.15 Å from their places here, by up to 0.71 Å for P, in a cell that is strained by up to 15%. That is 15 meV lower for all 56 atoms together, though on another k-mesh.", "Formation energy: −0.204 eV per atom, from black P (space group Cmce; measured enthalpies usually start from red P or else from white P, which lies higher) and orthorhombic S₈ (space group Fddd).", "Magnetism: no moments survive from a start with parallel spins.", "Band gap (BLYP): 3.09 eV, direct, at Γ."], "on_the_method": {"caveats": ["Its layers, chains or molecules are all but unbound in this functional, so its volume probably depends on where the relaxation stopped."]}}, "run_times": {"this_calculation": ["The learned potential PET-MAD, first guess at the structure, which DFT may not use (56 atoms): 13 s on 4 vCPUs (Intel Xeon).", "BLYP single point, 2 runs (56 atoms, 8 k-points, spin-polarised): 16 to 18 s each on 16 vCPUs.", "BLYP relaxation, 7 runs (56 atoms): from 16 s (2 k-points, 2 steps) to 6.3 min (8 k-points, 25 steps) on 16 vCPUs, summing to 11 min.", "BLYP single point with band energies, 2 runs (56 atoms, 2 k-points): 38 s (bands at 11 k-points) and 60 s (bands at 24 k-points) on 16 vCPUs (AMD EPYC).", "Together these used 3.4 vCPU-hours."]}}